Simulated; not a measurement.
{"material": "Li(110) on NiSi(111) (MnP structure)", "family": "metal films on ceramics with which they would react", "design": {"metal": "Li(110)", "substrate": "NiSi(111)"}, "interface": "Li(110) on NiSi(111) (MnP structure)", "metal_structure": "bcc", "model": "A clean film on a clean face, at 0 K. It is strained to a common cell with at least six of its atoms to a layer, and never to a smaller one or a multiple of that, even where the two lattices match, so it usually meets the face at many different sites. The work of adhesion is the work to part them, or twice the metal's surface energy if that is less. The contact angle follows from it by the Young–Dupré equation.", "method": "r²SCAN+rVV10 with PAW at 450 eV, in the DFT code. The learned potential PET-MAD searched for the face's reconstruction and the film's placing, and DFT relaxed the lowest that it found, with the ceramic's lower half held and the film's outer layers rigid. There is no dipole correction. Each material's crystal and surface energy, and an insulator's band edges, were calculated once beforehand, and aren't among this design's timed runs.", "check_against_measurements": {"summary": "This method failed its check. On 45 pairs that would react, changes in the work of adhesion were 1.3 J/m² from those of liquid drops, mostly read at second hand, where 0.45 was allowed and predicting none gives 0.94. Under half of the large changes had the right sign. The drops' works were divided by 0.78, for temperature. A real drop lies on the products of its reaction, while this film lies on the unreacted crystal. The angle was not scored, and the height and any barrier are unchecked.", "properties": {}}, "caution": "Some of these results are doubtful; see the notes after them.", "work_of_adhesion_J_per_m2": 1.1, "work_to_part_J_per_m2": 2.32, "work_to_part_before_sides_relax_J_per_m2": 2.6, "work_to_part_by_PET_MAD_J_per_m2": 2.06, "given_back_as_sides_relax_J_per_m2": {"film": 0.19, "ceramic": 0.09}, "contact_angle_degrees": 0, "metal_surface_energy_J_per_m2": 0.55, "ceramic_surface_energy_mean_of_both_faces_J_per_m2": 2.08, "first_layer_above_highest_ceramic_atom_angstrom": 1.19, "first_layer_to_nearest_ceramic_atom": {"Li–Ni": {"least_angstrom": 2.47, "mean_angstrom": 2.62, "film_atoms": 13, "film_atoms_near_the_least": 12, "near_means_within_angstrom": 0.35}, "Li–Si": {"least_angstrom": 2.49, "mean_angstrom": 2.58, "film_atoms": 13, "film_atoms_near_the_least": 13, "near_means_within_angstrom": 0.35}}, "in_the_top_angstrom_of_a_cell_of_the_bare_face": "3 Ni and 4 Si", "area_angstrom2": 113.7, "film_principal_strains": [0.0589, -0.0323], "angle_as_laid_between_film_shortest_in_plane_bond_and_face_shortest_repeat_degrees": 27.4, "k_mesh": [4, 2, 1], "crystals": ["NiSi is indexed in Pnma, with a = 5.106 Å, b = 3.337 Å, c = 5.549 Å, as DFT relaxed it. It started from the Crystallography Open Database's entry 2300558, which PET-MAD relaxed first."], "structure_relaxed_by_PET_MAD": {"cell_angstrom": [[6.1, 0.0, 0.0], [0.624, 18.637, 0.0], [0.0, 0.0, 28.783]], "elements": ["Ni", "Ni", "Ni", "Si", "Si", "Si", "Ni", "Ni", "Ni", "Si", "Si", "Si", "Si", "Si", "Si", "Ni", "Ni", "Ni", "Si", "Si", "Si", "Ni", "Ni", "Ni", "Ni", "Ni", "Ni", "Si", "Si", "Si", "Ni", "Ni", "Ni", "Si", "Si", "Si", "Si", "Si", "Si", "Ni", "Ni", "Ni", "Si", "Si", "Si", "Ni", "Ni", "Ni", "Ni", "Ni", "Ni", "Si", "Si", "Si", "Ni", "Ni", "Ni", "Si", "Si", "Si", "Si", "Si", "Si", "Ni", "Ni", "Ni", "Si", "Si", "Si", "Ni", "Ni", "Ni", "Ni", "Ni", "Ni", "Si", "Si", "Si", "Ni", "Ni", "Ni", "Si", "Si", "Si", "Si", "Si", "Si", "Ni", "Ni", "Ni", "Si", "Si", "Si", "Ni", "Ni", "Ni", "Li", "Li", "Li", "Li", "Li", "Li", "Li", "Li", "Li", "Li", "Li", "Li", "Li", "Li", "Li", "Li", "Li", "Li", "Li", "Li", "Li", "Li", "Li", "Li", "Li", "Li", "Li", "Li", "Li", "Li", "Li", "Li", "Li", "Li", "Li", "Li", "Li", "Li", "Li", "Li", "Li", "Li", "Li", "Li", "Li", "Li", "Li", "Li", "Li", "Li", "Li", "Li"], "positions_angstrom": [[2.538, 3.434, 5.5], [0.713, 9.646, 5.5], [4.988, 15.858, 5.5], [0.375, 2.966, 5.784], [4.65, 9.179, 5.784], [2.825, 15.391, 5.784], [4.787, 4.543, 6.157], [2.962, 10.755, 6.157], [1.137, 16.968, 6.157], [0.251, 6.2, 6.136], [4.526, 12.412, 6.136], [2.701, 18.624, 6.136], [2.616, 5.547, 6.048], [0.79, 11.759, 6.048], [5.065, 17.971, 6.048], [6.001, 0.843, 6.418], [4.176, 7.055, 6.418], [2.351, 13.268, 6.418], [4.192, 2.265, 6.472], [2.367, 8.477, 6.472], [0.541, 14.689, 6.472], [1.982, 1.948, 7.347], [6.257, 8.16, 7.347], [4.432, 14.372, 7.347], [1.037, 4.431, 7.529], [5.311, 10.644, 7.529], [3.486, 16.856, 7.529], [4.9, 4.106, 8.31], [3.075, 10.318, 8.31], [1.249, 16.531, 8.31], [3.174, 5.622, 8.47], [1.348, 11.834, 8.47], [5.623, 18.046, 8.47], [0.301, 1.17, 8.656], [4.575, 7.382, 8.656], [2.75, 13.594, 8.656], [2.752, 0.187, 8.691], [0.927, 6.4, 8.691], [5.202, 12.612, 8.691], [4.16, 1.95, 8.837], [2.335, 8.162, 8.837], [0.51, 14.374, 8.837], [2.442, 3.48, 9.061], [0.617, 9.692, 9.061], [4.892, 15.904, 9.061], [0.202, 3.158, 9.784], [4.477, 9.371, 9.784], [2.652, 15.583, 9.784], [5.318, 5.644, 10.049], [3.486, 11.858, 10.053], [1.667, 18.071, 10.059], [3.093, 5.34, 10.768], [1.268, 11.543, 10.781], [5.538, 17.778, 10.792], [3.186, 0.659, 11.016], [1.378, 6.872, 10.962], [5.648, 13.074, 10.966], [4.604, 2.41, 11.171], [2.781, 8.625, 11.158], [0.959, 14.821, 11.16], [0.945, 1.422, 11.22], [5.236, 7.638, 11.174], [3.414, 13.854, 11.194], [2.351, 3.189, 11.379], [0.524, 9.397, 11.378], [4.804, 15.614, 11.383], [0.641, 4.712, 11.499], [4.896, 10.91, 11.501], [3.077, 17.131, 11.524], [4.497, 4.406, 12.304], [2.641, 10.582, 12.34], [0.823, 16.79, 12.32], [5.363, 0.668, 12.573], [3.575, 6.866, 12.501], [1.753, 13.074, 12.515], [3.137, 0.294, 13.344], [1.337, 6.532, 13.244], [5.609, 12.702, 13.243], [1.418, 1.807, 13.513], [5.678, 8.002, 13.456], [3.859, 14.202, 13.508], [2.873, 3.519, 13.752], [1.043, 9.618, 13.812], [5.325, 15.862, 13.783], [5.254, 2.664, 13.733], [3.411, 8.787, 13.726], [1.606, 14.993, 13.758], [0.673, 4.329, 13.706], [4.939, 10.472, 13.69], [3.08, 16.712, 13.73], [5.104, 5.896, 14.076], [3.297, 12.056, 14.065], [1.35, 18.265, 14.051], [2.916, 5.597, 14.55], [1.104, 11.715, 14.48], [5.287, 17.929, 14.65], [6.872, 20.032, 15.804], [8.192, 22.692, 16.053], [8.098, 26.19, 15.6], [9.434, 28.87, 15.854], [9.073, 32.123, 15.892], [10.57, 34.392, 15.904], [9.781, 36.831, 15.918], [10.201, 20.42, 15.527], [11.335, 22.832, 15.909], [11.171, 26.309, 15.852], [6.309, 29.116, 16.064], [6.28, 32.281, 15.594], [7.575, 34.982, 15.882], [5.422, 18.332, 17.658], [6.146, 21.296, 18.458], [6.622, 24.383, 18.308], [7.279, 27.334, 18.43], [7.924, 30.272, 18.185], [8.265, 33.177, 18.46], [8.842, 35.933, 18.539], [8.963, 20.055, 18.383], [9.548, 22.767, 18.49], [9.767, 25.505, 18.193], [10.548, 28.32, 18.54], [11.063, 31.323, 18.294], [11.562, 34.239, 18.517], [7.174, 19.295, 20.827], [7.739, 22.162, 20.827], [8.304, 25.029, 20.827], [8.87, 27.896, 20.827], [9.435, 30.764, 20.827], [10.0, 33.631, 20.827], [10.566, 36.498, 20.827], [10.507, 20.728, 20.827], [11.072, 23.596, 20.827], [11.637, 26.463, 20.827], [6.102, 29.33, 20.827], [6.668, 32.197, 20.827], [7.233, 35.064, 20.827], [5.508, 18.578, 23.283], [6.073, 21.445, 23.283], [6.638, 24.312, 23.283], [7.203, 27.18, 23.283], [7.769, 30.047, 23.283], [8.334, 32.914, 23.283], [8.899, 35.781, 23.283], [8.84, 20.012, 23.283], [9.406, 22.879, 23.283], [9.971, 25.746, 23.283], [10.536, 28.613, 23.283], [11.101, 31.48, 23.283], [11.667, 34.348, 23.283]]}, "structure_relaxed_by_DFT": {"cell_angstrom": [[6.1, 0.0, 0.0], [0.624, 18.637, 0.0], [0.0, 0.0, 28.783]], "elements": ["Ni", "Ni", "Ni", "Si", "Si", "Si", "Ni", "Ni", "Ni", "Si", "Si", "Si", "Si", "Si", "Si", "Ni", "Ni", "Ni", "Si", "Si", "Si", "Ni", "Ni", "Ni", "Ni", "Ni", "Ni", "Si", "Si", "Si", "Ni", "Ni", "Ni", "Si", "Si", "Si", "Si", "Si", "Si", "Ni", "Ni", "Ni", "Si", "Si", "Si", "Ni", "Ni", "Ni", "Ni", "Ni", "Ni", "Si", "Si", "Si", "Ni", "Ni", "Ni", "Si", "Si", "Si", "Si", "Si", "Si", "Ni", "Ni", "Ni", "Si", "Si", "Si", "Ni", "Ni", "Ni", "Ni", "Ni", "Ni", "Si", "Si", "Si", "Ni", "Ni", "Ni", "Si", "Si", "Si", "Si", "Si", "Si", "Ni", "Ni", "Ni", "Si", "Si", "Si", "Ni", "Ni", "Ni", "Li", "Li", "Li", "Li", "Li", "Li", "Li", "Li", "Li", "Li", "Li", "Li", "Li", "Li", "Li", "Li", "Li", "Li", "Li", "Li", "Li", "Li", "Li", "Li", "Li", "Li", "Li", "Li", "Li", "Li", "Li", "Li", "Li", "Li", "Li", "Li", "Li", "Li", "Li", "Li", "Li", "Li", "Li", "Li", "Li", "Li", "Li", "Li", "Li", "Li", "Li", "Li"], "positions_angstrom": [[2.538, 3.434, 5.5], [0.713, 9.646, 5.5], [4.988, 15.858, 5.5], [0.375, 2.966, 5.784], [4.65, 9.179, 5.784], [2.825, 15.391, 5.784], [4.787, 4.543, 6.157], [2.962, 10.755, 6.157], [1.137, 16.968, 6.157], [0.251, 6.2, 6.136], [4.526, 12.412, 6.136], [2.701, 18.624, 6.136], [2.616, 5.547, 6.048], [0.79, 11.759, 6.048], [5.065, 17.971, 6.048], [6.001, 0.843, 6.418], [4.176, 7.055, 6.418], [2.351, 13.268, 6.418], [4.192, 2.265, 6.472], [2.367, 8.477, 6.472], [0.541, 14.689, 6.472], [1.982, 1.948, 7.347], [6.257, 8.16, 7.347], [4.432, 14.372, 7.347], [1.037, 4.431, 7.529], [5.311, 10.644, 7.529], [3.486, 16.856, 7.529], [4.9, 4.106, 8.31], [3.075, 10.318, 8.31], [1.249, 16.531, 8.31], [3.174, 5.622, 8.47], [1.348, 11.834, 8.47], [5.623, 18.046, 8.47], [0.301, 1.17, 8.656], [4.575, 7.382, 8.656], [2.75, 13.594, 8.656], [2.752, 0.187, 8.691], [0.927, 6.4, 8.691], [5.202, 12.612, 8.691], [4.16, 1.95, 8.837], [2.335, 8.162, 8.837], [0.51, 14.374, 8.837], [2.442, 3.48, 9.061], [0.617, 9.692, 9.061], [4.892, 15.904, 9.061], [0.202, 3.158, 9.784], [4.477, 9.371, 9.784], [2.652, 15.583, 9.784], [5.32, 5.63, 10.034], [3.491, 11.843, 10.036], [1.671, 18.057, 10.05], [3.088, 5.33, 10.77], [1.267, 11.535, 10.787], [5.529, 17.761, 10.79], [3.179, 0.648, 11.024], [1.374, 6.866, 10.962], [5.645, 13.067, 10.965], [4.597, 2.408, 11.164], [2.776, 8.631, 11.153], [0.958, 14.822, 11.153], [0.936, 1.408, 11.199], [5.23, 7.628, 11.156], [3.404, 13.838, 11.177], [2.342, 3.172, 11.371], [0.52, 9.387, 11.373], [4.799, 15.594, 11.375], [0.626, 4.694, 11.492], [4.882, 10.89, 11.494], [3.065, 17.108, 11.528], [4.48, 4.403, 12.306], [2.628, 10.58, 12.35], [0.805, 16.781, 12.325], [5.352, 0.659, 12.549], [3.565, 6.876, 12.481], [1.742, 13.08, 12.504], [3.122, 0.274, 13.349], [1.328, 6.492, 13.232], [5.598, 12.664, 13.229], [1.405, 1.782, 13.47], [5.674, 7.981, 13.421], [3.852, 14.186, 13.47], [2.856, 3.491, 13.75], [1.023, 9.6, 13.84], [5.307, 15.851, 13.787], [5.247, 2.655, 13.718], [3.407, 8.787, 13.728], [1.606, 14.991, 13.762], [0.657, 4.3, 13.679], [4.924, 10.454, 13.664], [3.06, 16.699, 13.718], [5.113, 5.884, 14.056], [3.301, 12.051, 14.064], [1.342, 18.256, 14.043], [2.93, 5.57, 14.482], [1.104, 11.702, 14.433], [5.28, 17.915, 14.609], [6.91, 20.073, 15.778], [8.18, 22.75, 16.01], [8.124, 26.173, 15.546], [9.427, 28.852, 15.835], [9.079, 32.101, 15.879], [10.555, 34.368, 15.874], [9.771, 36.834, 15.893], [10.213, 20.417, 15.494], [11.321, 22.825, 15.88], [11.216, 26.296, 15.821], [6.287, 29.08, 16.017], [6.29, 32.302, 15.534], [7.571, 34.978, 15.857], [5.446, 18.339, 17.596], [6.144, 21.293, 18.434], [6.619, 24.369, 18.282], [7.275, 27.304, 18.364], [7.901, 30.223, 18.135], [8.303, 33.118, 18.429], [8.892, 35.866, 18.514], [8.976, 20.037, 18.346], [9.519, 22.779, 18.477], [9.767, 25.562, 18.156], [10.578, 28.355, 18.513], [11.084, 31.345, 18.252], [11.601, 34.236, 18.472], [7.177, 19.292, 20.799], [7.742, 22.159, 20.799], [8.307, 25.026, 20.799], [8.872, 27.894, 20.799], [9.438, 30.761, 20.799], [10.003, 33.628, 20.799], [10.568, 36.495, 20.799], [10.509, 20.726, 20.799], [11.074, 23.593, 20.799], [11.64, 26.46, 20.799], [6.105, 29.327, 20.799], [6.67, 32.194, 20.799], [7.236, 35.062, 20.799], [5.51, 18.575, 23.255], [6.076, 21.442, 23.255], [6.641, 24.31, 23.255], [7.206, 27.177, 23.255], [7.771, 30.044, 23.255], [8.337, 32.911, 23.255], [8.902, 35.778, 23.255], [8.843, 20.009, 23.255], [9.408, 22.876, 23.255], [9.974, 25.743, 23.255], [10.539, 28.61, 23.255], [11.104, 31.478, 23.255], [11.669, 34.345, 23.255]]}, "work_of_adhesion_is_capped": "The calculated work to part is larger than the metal's own work of cohesion, so the work of adhesion is the latter. The work to part is the interface's, and a margin of under about 0.1 J/m² doesn't settle which would break first.", "notes_on_the_results": {"warnings": ["The first layer's atoms have moved sideways against one another by 0.7 Å in rms, so that layer has turned or rearranged under the rest of the film, and the results are for that structure. In PET-MAD this placing takes 2.06 J/m² to part, against a median of 2.06 for all 16.", "The ceramic's top, from which the height is taken, is at its highest Ni, and 0.28 Å above the bare face's. Of the atoms in its outer 1 Å, 3 of 9 Ni have risen by 0.10 to 0.28 Å and 2 of 12 Si have sunk by 0.13 Å. The rest have kept their heights within 0.1 Å.", "By PET-MAD's energies of known phases, these two would react, by 0.14 eV an atom. This is their contact before any new phase has grown."]}, "run_times": ["search of a film's placings with PET-MAD (148 atoms): 117 s on 16 vCPUs (Intel Xeon).", "r²SCAN+rVV10 relaxation of a slab, 5 runs (52 to 148 atoms): 36 to 676 s each on 16 vCPUs (Intel Xeon)."]}